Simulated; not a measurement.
{"material": "amorphous SiO₂/largely crystalline HfO₂ with an oxide layer of 75% Sc and 25% In", "family": "dipole layers between amorphous silica and largely crystalline hafnia", "design": {"dopant": "Sc", "codopant": "In", "share": 25}, "added_cations_1e14_per_cm2": {"In": 1.81, "Sc": 5.44}, "method": "Learned potentials made this structure. NEP89 quenched the two films, and PET-MAD relaxed them, and then, with every mass set to 25 u, melted the middle of the stack at 5000 K, held it at 3200 K for 4.5 ps, cooled it to 1400 K in 9 ps and then to 100 K, and relaxed it. r²SCAN at 500 eV (PAW, Γ point, dipole correction) then relaxed it for up to 12 steps, towards 0.12 eV/Å. Atoms tagged 0 stayed where the potentials put them, and those tagged 2 moved as one body. The undoped stacks' and crystalline oxides' values were calculated beforehand in the DFT code, with the same PAW files. A threshold shift is the vacuum step of a blank, which is the same stack with a layer of HfO₂, less this stack's.", "check_against_measurements": "This method missed its check: for six elements, differences between mean shifts were 0.32 V off, where 0.25 was allowed and predicting no change gives 0.44. That supports a large change's direction, and not its size. The other quantities are unchecked. No measured shift was compared for In. Measured with Sc alone, in other stacks: −0.05 V for a whole film of its oxide, with fixed charge taken out (Adachi et al., ECS Transactions 11(4), 157, 2007).", "limits": "There is no silicon channel, gate metal or fixed charge, and the layer was put at the interface by hand. The potentials have no explicit long-range electrostatics. PET-MAD's energies favour large dipoles more than r²SCAN's do, so it probably exaggerates differences between layers. The slab's free faces can set its gap. The melt's height is fixed by an assumed volume for each oxide, which the added thickness mostly repeats.", "note": "This is one small glass. Its step scatters from glass to glass by 0.6 to 1.2 V, depending on the layer, so only the mean of many is a prediction. A state's shares are as the DFT code divides it among the atoms, and another division would give other shares.", "zero_of_the_shifts": "The blank only adds HfO₂ to HfO₂, which should shift nothing, yet its vacuum step lies 0.26 ± 0.05 V from that of the stack with no layer, for an unknown cause. So the zero of these shifts is unsure by about that much, and those from the blank were mostly more negative than the measured ones. This layer's mean shift is negative from the blank and positive from the stack with no layer, so the calculation doesn't show which way it moves a threshold.", "threshold_shift_of_all_cells_V": {"mean": -0.006, "standard_error": 0.071, "cells": 124, "mean_from_the_stack_with_no_layer": 0.261}, "r2SCAN": {"vacuum_step_hafnia_less_silica_eV": -1.654, "slab_gap_eV": 3.976, "highest_filled_state_shares": {"O": 0.93, "Si": 0.01, "Hf": 0.02, "In": 0.0, "Sc": 0.03}, "lowest_empty_state_shares": {"O": 0.52, "Si": 0.04, "Hf": 0.13, "In": 0.24, "Sc": 0.07}, "threshold_shift_V": 0.678, "largest_force_left_eV_per_angstrom": 0.301, "dopants": {"In": {"effective_coordination_number": 4.37, "oxygen_bond_angstrom": 2.085, "share_of_its_oxygens_on_Si": 0.78, "share_of_its_oxygens_on_Hf": 0.44}, "Sc": {"effective_coordination_number": 5.08, "oxygen_bond_angstrom": 2.084, "share_of_its_oxygens_on_Si": 0.38, "share_of_its_oxygens_on_Hf": 0.65}}, "Si_O_Si_bridges": 39, "oxygens_on_one_Si": 18, "O_O_bonds": 0}, "structure_from_the_learned_potentials": {"cell_angstrom": [10.5, 10.5, 29.0], "elements": "O O O O O O Si O Si Si Si O O O O O Si Si Si O O O O O O Si Si Si O O O Si O O O O Si O O O O Si O O O O Si Si O O Si Si O O Si O O O O O Si Si Si Si O O O Si O O O Si O O Hf O O Hf O Hf O O O Hf O Hf O O O O Hf O Hf Hf Hf Hf O O O O O O Hf O O O Hf O Hf O O O O Hf O O Hf Hf O O O Hf O O Hf O Hf O O O Hf Hf O O O Hf Hf O O O O Hf O O In Sc O O Sc O In Sc O O Sc O O Sc O O O O Sc O", "tags": "10111001101101000101001001100010000101111001000010001111001111100101010121112212222122111221211121121122211112112222121221122112211122122111222111111111111111111111", "positions_angstrom": [[8.159, 2.685, 9.92], [5.072, 6.774, 6.599], [4.171, 7.377, 9.77], [6.767, 0.208, 12.476], [0.589, 8.821, 12.567], [7.881, 7.636, 6.262], [1.552, 8.604, 6.605], [5.959, 8.833, 10.804], [3.135, 6.103, 9.744], [4.148, 9.952, 6.437], [9.844, 4.83, 14.83], [6.824, 0.042, 17.662], [2.979, 3.093, 6.507], [10.093, 0.865, 12.71], [3.766, 5.393, 8.329], [9.77, 1.144, 8.694], [4.413, 2.364, 6.738], [7.219, 9.727, 11.294], [8.202, 1.289, 9.098], [3.297, 5.292, 11.145], [1.189, 4.68, 8.088], [5.832, 3.13, 6.43], [8.4, 8.731, 11.711], [2.469, 7.542, 7.469], [9.342, 5.638, 5.541], [0.713, 8.578, 15.277], [3.383, 1.206, 11.82], [9.357, 4.074, 5.988], [6.7, 7.83, 8.454], [0.802, 9.751, 7.468], [1.509, 6.43, 9.756], [0.252, 5.694, 8.949], [4.373, 0.968, 5.89], [9.897, 6.681, 7.949], [2.63, 5.498, 6.006], [6.395, 6.205, 10.568], [3.447, 0.871, 8.891], [0.885, 6.196, 18.555], [0.538, 10.114, 10.24], [3.549, 4.093, 13.698], [9.55, 8.567, 15.096], [7.42, 2.819, 6.71], [1.883, 1.278, 8.708], [7.18, 2.666, 14.096], [0.444, 3.66, 5.9], [4.423, 2.023, 8.326], [1.805, 4.212, 6.632], [0.62, 0.262, 8.708], [10.4, 3.182, 11.336], [3.784, 10.035, 8.03], [9.432, 7.019, 6.409], [6.34, 7.835, 6.876], [6.503, 5.836, 13.282], [9.616, 5.051, 9.845], [5.806, 7.55, 9.858], [1.342, 10.04, 14.981], [8.34, 2.939, 5.302], [7.462, 1.465, 7.643], [1.911, 0.64, 12.202], [3.866, 0.592, 10.432], [3.846, 4.12, 12.109], [6.577, 5.182, 11.818], [1.286, 0.84, 15.925], [3.541, 6.37, 7.054], [8.438, 3.956, 7.386], [7.65, 0.078, 9.96], [2.795, 9.296, 5.732], [9.06, 3.791, 10.691], [5.598, 9.187, 6.312], [8.014, 4.445, 11.731], [0.24, 7.899, 5.865], [0.534, 10.239, 11.877], [7.821, 3.097, 21.68], [3.633, 2.744, 17.786], [2.546, 6.743, 19.604], [9.726, 5.837, 13.607], [7.82, 10.098, 21.681], [3.982, 1.343, 22.177], [2.944, 2.797, 11.619], [1.317, 6.592, 23.272], [7.864, 1.345, 23.637], [10.349, 6.594, 21.878], [10.348, 3.094, 21.88], [7.628, 2.958, 19.572], [2.612, 4.843, 23.648], [1.317, 3.092, 23.273], [6.545, 8.517, 19.531], [3.835, 1.33, 19.976], [9.053, 1.306, 19.97], [7.864, 4.844, 23.635], [6.571, 3.091, 23.267], [1.34, 8.556, 19.678], [9.234, 4.843, 22.165], [3.665, 3.212, 15.579], [7.899, 9.324, 16.386], [7.735, 10.159, 19.524], [0.171, 1.342, 23.693], [5.992, 3.357, 18.579], [8.806, 2.929, 17.966], [5.425, 1.342, 23.698], [3.515, 6.969, 17.808], [8.99, 8.305, 20.099], [1.317, 10.091, 23.273], [0.17, 4.844, 23.694], [2.571, 6.596, 21.691], [6.486, 1.224, 19.802], [10.393, 1.599, 18.344], [8.604, 4.842, 19.907], [6.012, 1.083, 14.11], [10.347, 10.092, 21.882], [9.219, 9.768, 17.982], [0.761, 3.377, 18.478], [5.095, 10.092, 21.885], [6.571, 6.591, 23.266], [2.612, 1.346, 23.65], [5.424, 8.341, 23.698], [7.597, 6.674, 19.576], [9.234, 1.343, 22.165], [1.24, 1.203, 19.836], [2.569, 3.097, 21.69], [7.822, 6.596, 21.68], [5.153, 1.392, 18.134], [5.908, 6.229, 18.666], [2.612, 8.345, 23.647], [3.984, 8.342, 22.176], [1.551, 7.341, 14.722], [10.312, 8.034, 18.519], [5.424, 4.842, 23.698], [7.863, 8.344, 23.635], [0.913, 8.321, 16.889], [5.118, 8.223, 18.121], [2.581, 10.218, 19.479], [0.17, 8.341, 23.695], [5.095, 3.092, 21.885], [7.628, 0.139, 14.992], [6.571, 10.091, 23.267], [9.235, 8.342, 22.165], [2.055, 2.012, 15.131], [0.359, 5.149, 16.06], [4.133, 10.039, 18.076], [5.096, 6.591, 21.884], [3.982, 4.842, 22.177], [2.569, 10.098, 21.691], [1.613, 0.554, 17.5], [9.451, 7.707, 13.036], [2.476, 2.937, 19.525], [5.385, 4.339, 16.039], [3.833, 8.329, 20.04], [1.918, 6.381, 16.424], [8.818, 6.727, 17.972], [9.027, 1.623, 14.404], [0.949, 2.549, 12.739], [4.306, 1.154, 13.099], [10.197, 1.282, 16.15], [4.646, 4.788, 17.906], [3.441, 4.881, 19.842], [8.506, 4.699, 15.759], [6.803, 4.575, 14.779], [6.338, 8.17, 16.52], [2.981, 4.772, 16.551], [5.042, 1.565, 15.896], [10.212, 3.364, 14.152], [9.808, 4.755, 17.805], [5.423, 3.991, 11.771]]}, "structure_after_r2SCAN": {"cell_angstrom": [10.5, 10.5, 29.0], "elements": "O O O O O O Si O Si Si Si O O O O O Si Si Si O O O O O O Si Si Si O O O Si O O O O Si O O O O Si O O O O Si Si O O Si Si O O Si O O O O O Si Si Si Si O O O Si O O O Si O O Hf O O Hf O Hf O O O Hf O Hf O O O O Hf O Hf Hf Hf Hf O O O O O O Hf O O O Hf O Hf O O O O Hf O O Hf Hf O O O Hf O O Hf O Hf O O O Hf Hf O O O Hf Hf O O O O Hf O O In Sc O O Sc O In Sc O O Sc O O Sc O O O O Sc O", "tags": "10111001101101000101001001100010000101111001000010001111001111100101010121112212222122111221211121121122211112112222121221122112211122122111222111111111111111111111", "positions_angstrom": [[8.179, 2.665, 9.94], [5.072, 6.774, 6.599], [4.156, 7.4, 9.741], [7.023, -0.006, 12.478], [0.555, 8.788, 12.643], [7.881, 7.636, 6.262], [1.552, 8.604, 6.605], [5.968, 8.782, 10.825], [3.132, 6.119, 9.718], [4.148, 9.952, 6.437], [10.111, 4.822, 14.584], [6.843, -0.383, 17.47], [2.979, 3.093, 6.507], [10.249, 0.864, 12.622], [3.766, 5.393, 8.329], [9.77, 1.144, 8.694], [4.413, 2.364, 6.738], [7.308, 9.617, 11.178], [8.202, 1.289, 9.098], [3.359, 5.266, 11.071], [1.189, 4.68, 8.088], [5.832, 3.13, 6.43], [8.527, 8.576, 11.304], [2.469, 7.542, 7.469], [9.342, 5.638, 5.541], [0.861, 8.47, 14.639], [3.547, 1.163, 11.768], [9.357, 4.074, 5.988], [6.7, 7.83, 8.454], [0.802, 9.751, 7.468], [1.507, 6.43, 9.755], [0.252, 5.694, 8.949], [4.373, 0.968, 5.89], [9.897, 6.681, 7.949], [2.63, 5.498, 6.006], [6.374, 6.162, 10.461], [3.447, 0.871, 8.891], [1.161, 6.21, 18.249], [0.605, 10.07, 10.238], [3.243, 4.064, 13.584], [9.631, 8.357, 14.707], [7.42, 2.819, 6.71], [1.883, 1.278, 8.708], [7.404, 2.63, 13.917], [0.444, 3.66, 5.9], [4.423, 2.023, 8.326], [1.805, 4.212, 6.632], [0.62, 0.262, 8.708], [10.488, 3.165, 11.255], [3.784, 10.035, 8.03], [9.432, 7.019, 6.409], [6.34, 7.835, 6.876], [7.013, 6.18, 13.14], [9.61, 5.054, 9.838], [5.787, 7.548, 9.824], [1.479, 9.982, 14.676], [8.34, 2.939, 5.302], [7.462, 1.465, 7.643], [2.076, 0.588, 12.153], [3.958, 0.508, 10.379], [3.86, 4.154, 12.106], [6.713, 5.335, 11.79], [1.494, 0.691, 15.71], [3.541, 6.37, 7.054], [8.438, 3.956, 7.386], [7.6, 0.065, 9.887], [2.795, 9.296, 5.732], [9.116, 3.764, 10.68], [5.598, 9.187, 6.312], [8.036, 4.414, 11.698], [0.24, 7.899, 5.865], [0.659, 10.203, 11.877], [8.112, 3.083, 21.354], [3.86, 2.688, 17.517], [2.848, 6.756, 19.247], [10.086, 5.723, 13.272], [8.111, 10.084, 21.355], [4.273, 1.329, 21.851], [3.178, 2.754, 11.474], [1.608, 6.578, 22.946], [8.155, 1.331, 23.312], [10.64, 6.58, 21.553], [10.639, 3.08, 21.555], [7.9, 2.95, 19.233], [2.902, 4.829, 23.323], [1.608, 3.078, 22.947], [6.808, 8.437, 19.377], [4.132, 1.32, 19.68], [9.328, 1.279, 19.654], [8.155, 4.831, 23.31], [6.862, 3.078, 22.941], [1.628, 8.552, 19.288], [9.525, 4.83, 21.839], [3.813, 3.166, 15.438], [8.132, 9.07, 16.08], [8.013, 10.073, 19.209], [0.462, 1.329, 23.367], [6.255, 3.352, 18.255], [9.084, 2.93, 17.646], [5.716, 1.328, 23.372], [3.79, 7.062, 17.464], [9.308, 8.286, 19.761], [1.608, 10.078, 22.947], [0.461, 4.83, 23.369], [2.862, 6.582, 21.365], [6.815, 1.201, 19.395], [10.666, 1.603, 18.09], [8.913, 4.83, 19.581], [6.26, 1.039, 14.004], [10.638, 10.078, 21.556], [9.393, 9.73, 17.628], [1.04, 3.382, 18.2], [5.386, 10.079, 21.56], [6.862, 6.578, 22.94], [2.903, 1.332, 23.324], [5.715, 8.328, 23.372], [7.899, 6.658, 19.259], [9.525, 1.329, 21.839], [1.536, 1.239, 19.559], [2.86, 3.083, 21.364], [8.113, 6.583, 21.354], [5.389, 1.326, 17.868], [6.201, 6.236, 18.358], [2.903, 8.331, 23.321], [4.275, 8.328, 21.85], [1.904, 7.286, 14.292], [10.612, 8.044, 18.108], [5.715, 4.829, 23.372], [8.154, 8.33, 23.309], [0.972, 8.188, 16.343], [5.457, 8.308, 17.838], [2.825, 10.211, 19.181], [0.461, 8.328, 23.369], [5.386, 3.079, 21.56], [7.84, 0.141, 14.983], [6.862, 10.078, 22.941], [9.526, 8.329, 21.839], [2.306, 1.875, 14.998], [0.624, 5.185, 15.79], [4.298, 10.035, 17.76], [5.387, 6.578, 21.558], [4.273, 4.828, 21.851], [2.86, 10.085, 21.365], [1.788, 0.359, 17.281], [9.29, 7.475, 12.754], [2.755, 2.953, 19.241], [5.576, 4.297, 15.657], [4.122, 8.331, 19.731], [2.225, 6.437, 16.049], [9.079, 6.745, 17.63], [9.226, 1.608, 14.313], [1.146, 2.568, 12.615], [4.542, 1.171, 12.991], [10.451, 1.238, 15.962], [4.953, 4.818, 17.617], [3.746, 4.889, 19.512], [8.736, 4.75, 15.464], [7.053, 4.589, 14.497], [6.564, 7.939, 16.154], [3.221, 4.768, 16.394], [5.289, 1.532, 15.728], [10.453, 3.303, 14.045], [10.124, 4.778, 17.55], [5.49, 4.258, 12.161]]}, "run_times": ["melt and quench of 2 cells with the learned potential PET-MAD, 64 runs (164 atoms): 2,433 to 5,319 s each on 4 vCPUs (AMD EPYC, Intel Xeon).", "r²SCAN relaxation, 126 runs (164 atoms): 102 to 1,076 s each on 16 vCPUs (AMD EPYC, Intel Xeon).", "HSE06 single point, 4 runs (164 atoms): 652 to 1,494 s each on 16 vCPUs (AMD EPYC, Intel Xeon)."]}